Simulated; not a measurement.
{"formula": "CuGaI4", "space_group": "I-4", "property": "lattice thermal conductivity", "of": {"temperature_K": 600}, "method": {"name": "the phonons' Boltzmann equation with three-phonon, four-phonon and isotope scattering, and wave-like tunnelling between branches, on forces from r²SCAN+rVV10", "program": "The DFT code, phono3py 4.13 and FourPhonon 1.3, with our own scripts for the force constants", "known_error": "In our tests near 300 K, some in PBEsol, crystals that were too anharmonic for this method or had imaginary modes came out at 0.3 to 4 times the measured value."}, "notes": ["Wavevectors q are in the reciprocal axes of the conventional cell.", "The values leave out spin–orbit coupling.", "The remaining notes are on the crystal's structure and ground state.", "r²SCAN+rVV10 puts Cu's and Ag's filled d levels too high, so such a compound's gap is typically 1 to 2 eV too narrow, and can close.", "With spin–orbit coupling a gap in r²SCAN+rVV10 is usually too narrow, so it needn't be nearer the real one than the gap without."], "caution": "Some of these results are doubtful; see the notes after them.", "values": {"conductivity_W_per_m_K": null}, "structure": {"cell": {"a": 6.07, "c": 11.472}, "sites": [["Cu", "2a", 0, 0, 0], ["Ga", "2c", 0, 0.5, 0.25], ["I", "8g", 0.2439, 0.2492, 0.3772]], "relaxed_in": "r²SCAN+rVV10", "starting_structure": "a measured one from the Crystallography Open Database"}, "ground_state": {"method": "r²SCAN+rVV10", "program": "dft", "energy_above_hull_meV_per_atom": 0, "magnetic_order": "none"}, "notes_on_the_results": {"notes": ["The conductivity isn't settled, since in displacements as large as thermal motion's at 600 K the cubic forces are 31.7% of the harmonic ones, and we trust force constants of the lattice at rest only up to 30%. The fitted force constants give no imaginary phonon.", "Its phonons' widths are on average 10.9% of their frequencies, where we trust this perturbation theory only up to 8%. Without four-phonon scattering, whose calculated rates are unsure once they are so high, the mean width would be 2.4%. The solution itself came to 0.42 W/(m K), as a mean over directions. That and the figures below may be far off, and count as no values. In our tests, crystals that were too anharmonic mostly came out at 0.4 to 0.9 times their measured conductivities, but CuI at 4 times. The force constants were fitted to the forces in 244 randomly displaced supercells, with Born charges found by perturbation theory with r²SCAN.", "By direction, the solution came to 0.35 W/(m K) in the plane of a and b, and 0.57 along c.", "The heat capacity is 1.17 MJ/(m³ K). In displacements as large as classical thermal motion's, the cubic forces are 32% of the harmonic ones. The strongest bonds set that figure, which says little of a loosely held atom. Over all the modes, most of which carry little heat, the phonons' widths are on average 10.9% of their frequencies, and would be 2.4% without four-phonon scattering. Four-phonon collisions make 27% of the scattering of those that carry the heat.", "Half of the heat is carried by phonons below 24 cm⁻¹, and nine tenths below 53, in a spectrum that reaches 225 and whose widest gap runs from 146 to 208. Half is carried by free paths of over 7.1 nm, in modes that hold 1.7% of the heat capacity. Half is carried by phonons that are faster than 1.3 km/s, and half by those that live longer than 5.1 ps. These medians follow whichever modes still carry the heat, so more scattering can raise them.", "By frequency, in steps of 10 cm⁻¹ from zero, the shares of the heat are 12, 26, 29, 16, 6, 5 and 4%, with 3% above 70. By branch, counted from the lowest at each wavevector, the first 6 carry 36, 26, 22, 3, 2 and 3%, and the other 12 together 8%.", "These are the 8 modes with the largest shares of the heat on this mesh of 2,366 wavevectors, each with its number of equivalent wavevectors, its frequency, speed and lifetime, and their joint share: branch 3 at q = (1/13, 0, 1/7), ×8, 15 cm⁻¹, 2.5 km/s, 9.9 ps, 2.0%; branch 3 at q = (1/13, 0, 0), ×4, 9 cm⁻¹, 2.0 km/s, 22 ps, 1.7%; branch 3 at q = (0, 0, 1/7), ×2, 10 cm⁻¹, 2.3 km/s, 34 ps, 1.7%; branch 1 at q = (1/13, 0, 0), ×4, 6 cm⁻¹, 1.3 km/s, 44 ps, 1.4%; branch 1 at q = (1/13, 0, 1/7), ×8, 6 cm⁻¹, 1.00 km/s, 43 ps, 1.4%; branch 2 at q = (1/13, 0, 0), ×4, 7 cm⁻¹, 1.8 km/s, 23 ps, 1.3%; branch 2 at q = (1/13, 0, 1/7), ×8, 10 cm⁻¹, 1.6 km/s, 15 ps, 1.3%; branch 1 at q = (1/13, 1/13, 1/7), ×8, 8 cm⁻¹, 1.3 km/s, 26 ps, 1.2%. The modes nearest Γ also stand for the longer waves that the mesh misses, so their shares, and those of the lowest frequencies, depend on the mesh. The four-phonon rates are sampled at random, so the lifetime and share of a mode that is scattered mostly that way can be far off.", "It would be 43% higher without four-phonon scattering, the same with one isotope of each element, and the same by relaxation times, which treat every collision as resisting the flow. Tunnelling between modes gives 23% of it, or 0.10 W/(m K), which is left out of the shares of the heat above. Our own correction for the longest sound waves, which phono3py's mesh samples poorly, gives 5% of the conductivity. In grains of 100 nm, whose walls scatter every phonon, it is 0.39 W/(m K), or 93% as much. That includes 0.10 W/(m K) of tunnelling, which was calculated again with the walls' scattering added to the modes' widths. Of the heat in those grains, tunnelling aside, half is carried below 26 cm⁻¹ and nine tenths below 55, and the lowest three branches carry 82%. With tunnelling, the conductivity within such a grain is 0.32 W/(m K) along a, 0.32 along b and 0.52 along c. Tunnelling isn't calculated again for the mean values without four-phonon scattering and with one isotope of each element, but is held at 0.10 W/(m K).", "By the fitted force constants, the lowest optical mode at Γ is 45 cm⁻¹, with 90% of its kinetic energy on I; and the lowest mode of the waves that double the cell, at q = (1/2, 0, 1/2), is 28 cm⁻¹, with 74% of its kinetic energy on I, 14% on Cu and 12% on Ga. Under 40 cm⁻¹ the fit can be off by tens of cm⁻¹, and can hide a weak instability. A mode can be low because its atoms are heavy, so these shares needn't show which atom is held most loosely.", "At 600 K its phonons are strongly damped. Heat then also shifts their frequencies, which is left out, and can change the value by a third or more.", "A separate calculation of its harmonic spectrum, by frozen waves, found no imaginary mode at its own wavevectors."]}, "run_times": {"this_property": ["Drawing of randomly displaced supercells: 1 s on 4 vCPUs (Intel Xeon).", "r²SCAN+rVV10 single point, 148 runs: from 7 s (30 atoms, 6 k-points) to 18 s (30 atoms, 12 k-points) on 16 vCPUs (AMD EPYC), summing to 27 min.", "r²SCAN+rVV10 single point, 100 runs: from 13 s (18 atoms, 9 k-points) to 31 s (24 atoms, 9 k-points) on 4 vCPUs (AMD EPYC), summing to 34 min.", "r²SCAN DFPT permittivity and Born charges with their ground state (6 atoms, 75 k-points, further k-points of its own for the field's response): 23 s on 16 vCPUs (AMD EPYC).", "phono3py and FourPhonon, phonon Boltzmann transport with three-phonon scattering and randomly sampled four-phonon processes, after a fit of force constants to given forces (6 atoms, 2,366 three-phonon q-points): 9.2 min on 16 vCPUs (AMD EPYC).", "Together these used 12 vCPU-hours."]}}